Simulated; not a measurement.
{"material": "amorphous La₀.₇Ta₀.₃O₁.₈ on GaN", "family": "amorphous insulators on GaN and silicon carbide", "design": {"channel": "GaN", "host": "La", "guest": "Ta", "share": 0.3, "nitrogen": 0}, "what": "one periodic stack of amorphous La₀.₇Ta₀.₃O₁.₈ and GaN(0001), with two interfaces", "formula": "Ga120La25Ta11H18N120O74", "method": "Quenched from the melt with the learned potential PET-MAD, and partly relaxed in r²SCAN with the channel's inner planes held. The barriers use this stack's line-up, HSE06 edges for the channel, and dielectric-dependent PBE0 edges for the vibrating glass. The channel is two mirrored halves, whose backs are capped with hydrogen and face each other across a gap.", "check_against_measurements": {"summary": "Barriers for holes were compared with 18 photoemission values from three groups, mostly of simple oxides on GaN. A change of insulator within one group's values was 0.63 eV off, against 1.03 eV for predicting no change, but among the metal oxides alone it was hardly better than predicting no change. Barriers for electrons failed the same check (1.6 eV off, no better than no change), and oxynitrides, the interface's own dipole and the other properties are unchecked.", "properties": {"barrier for holes": {"bar": "missed, with an error in a change of 0.63 eV, where 0.5 was allowed and predicting no change gives 1.03", "least_change_taken_as_resolved": "0.65 eV"}}, "failed": {"barrier for electrons": "an error in a change of 1.63 eV, against a bar of 0.50 and 1.60 for predicting no change"}}, "known_limit": "Against 12 measured cases on GaN and SiC, ten of this method's conduction edges were within about 0.8 eV, as often high as low. MgO's was about 3 eV too low, and that of an oxide of Al and Ti 1.5 eV too high. So a change in the barrier for electrons between insulators was no better than predicting none.", "caveats": ["By our own rule, a cell is partly crystallised if its cations' strongest Bragg peak is over half a perfect crystal's. Glassy ones have 0.15 to 0.4 of it, and some lie between.", "The hybrid's gaps of these glasses can miss those of real films by about 2 eV either way. Silica's is 9.9 eV against a measured 8.9 (Afanas'ev and Stesmans, 2000), and MgO's barriers on GaN are 2.3 eV for holes and 0.1 for electrons, against a measured 1.2 and 2.8 (Supardan and colleagues, 2019)."], "against_photoemission": "This very pair wasn't compared. In the check's La₂O₃ on GaN, the barrier for holes is 0.97 eV below one group's measured value. This design may miss by another amount.", "quench_ps": 13.8, "partly_crystallised": false, "strongest_bragg_peak_of_the_cations": 0.278, "barriers_ev": {"electrons": 1.814, "holes": 0.702}, "r2scan_gap_at_one_k_point_ev": 2.405, "largest_force_left_ev_angstrom": 0.086, "structure_from_learned_potential": {"lattice_angstrom": [[9.567, 5.524, 0.0], [-9.567, 5.524, 0.0], [0.0, 0.0, 47.159]], "sites_fractional": [["Ga", 0.0051, 0.5004, 0.5955], ["Ga", 0.1673, 0.8332, 0.5947], ["Ga", 0.0022, 0.9969, 0.5954], ["Ga", 0.1641, 0.3282, 0.5965], ["Ga", 0.3352, 0.6606, 0.5964], ["Ga", 0.3343, 0.1686, 0.5951], ["Ga", 0.5065, 0.5042, 0.5965], ["Ga", 0.6682, 0.8341, 0.5858], ["Ga", 0.4973, 0.9959, 0.5964], ["Ga", 0.6681, 0.3295, 0.5948], ["Ga", 0.8408, 0.6614, 0.5933], ["Ga", 0.8314, 0.1645, 0.5967], ["N", 0.1711, 0.6675, 0.5822], ["N", 0.3345, 0.001, 0.5818], ["N", 0.1662, 0.1644, 0.5814], ["N", 0.3348, 0.4944, 0.5822], ["N", 0.4985, 0.8302, 0.5811], ["N", 0.5033, 0.3353, 0.5829], ["N", 0.6734, 0.6678, 0.5811], ["N", 0.8373, 0.0011, 0.5813], ["N", 0.6641, 0.1614, 0.582], ["N", 0.8351, 0.4933, 0.5806], ["N", 0.0013, 0.8315, 0.5807], ["N", 0.9988, 0.3307, 0.5824], ["Ga", 0.167, 0.6666, 0.5403], ["Ga", 0.3335, 0.0004, 0.5402], ["Ga", 0.167, 0.167, 0.5401], ["Ga", 0.3331, 0.4988, 0.5406], ["Ga", 0.497, 0.833, 0.5391], ["Ga", 0.5004, 0.3334, 0.5404], ["Ga", 0.6671, 0.6644, 0.5388], ["Ga", 0.8366, 0.003, 0.5391], ["Ga", 0.6664, 0.1658, 0.5404], ["Ga", 0.8338, 0.4984, 0.5395], ["Ga", 0.0006, 0.8336, 0.5396], ["Ga", 0.0002, 0.3333, 0.5406], ["N", 0.0, 0.5, 0.5263], ["N", 0.1667, 0.8333, 0.5263], ["N", 0.0, 0.0, 0.5263], ["N", 0.1667, 0.3333, 0.5263], ["N", 0.3333, 0.6667, 0.5263], ["N", 0.3333, 0.1667, 0.5263], ["N", 0.5, 0.5, 0.5263], ["N", 0.6667, 0.8333, 0.5263], ["N", 0.5, 0.0, 0.5263], ["N", 0.6667, 0.3333, 0.5263], ["N", 0.8333, 0.6667, 0.5263], ["N", 0.8333, 0.1667, 0.5263], ["Ga", 0.0, 0.5, 0.4848], ["Ga", 0.1667, 0.8333, 0.4848], ["Ga", 0.0, 0.0, 0.4848], ["Ga", 0.1667, 0.3333, 0.4848], ["Ga", 0.3333, 0.6667, 0.4848], ["Ga", 0.3333, 0.1667, 0.4848], ["Ga", 0.5, 0.5, 0.4848], ["Ga", 0.6667, 0.8333, 0.4848], ["Ga", 0.5, 0.0, 0.4848], ["Ga", 0.6667, 0.3333, 0.4848], ["Ga", 0.8333, 0.6667, 0.4848], ["Ga", 0.8333, 0.1667, 0.4848], ["N", 0.1667, 0.6667, 0.4712], ["N", 0.3333, 1.0, 0.4712], ["N", 0.1667, 0.1667, 0.4712], ["N", 0.3333, 0.5, 0.4712], ["N", 0.5, 0.8333, 0.4712], ["N", 0.5, 0.3333, 0.4712], ["N", 0.6667, 0.6667, 0.4712], ["N", 0.8333, 1.0, 0.4712], ["N", 0.6667, 0.1667, 0.4712], ["N", 0.8333, 0.5, 0.4712], ["N", 0.0, 0.8333, 0.4712], ["N", 1.0, 0.3333, 0.4712], ["Ga", 0.1667, 0.6667, 0.4297], ["Ga", 0.3333, 1.0, 0.4297], ["Ga", 0.1667, 0.1667, 0.4297], ["Ga", 0.3333, 0.5, 0.4297], ["Ga", 0.5, 0.8333, 0.4297], ["Ga", 0.5, 0.3333, 0.4297], ["Ga", 0.6667, 0.6667, 0.4297], ["Ga", 0.8333, 1.0, 0.4297], ["Ga", 0.6667, 0.1667, 0.4297], ["Ga", 0.8333, 0.5, 0.4297], ["Ga", 0.0, 0.8333, 0.4297], ["Ga", 1.0, 0.3333, 0.4297], ["N", 0.0, 0.5, 0.4162], ["N", 0.1667, 0.8333, 0.4162], ["N", 0.0, 0.0, 0.4162], ["N", 0.1667, 0.3333, 0.4162], ["N", 0.3333, 0.6667, 0.4162], ["N", 0.3333, 0.1667, 0.4162], ["N", 0.5, 0.5, 0.4162], ["N", 0.6667, 0.8333, 0.4162], ["N", 0.5, 0.0, 0.4162], ["N", 0.6667, 0.3333, 0.4162], ["N", 0.8333, 0.6667, 0.4162], ["N", 0.8333, 0.1667, 0.4162], ["Ga", 0.0, 0.5, 0.3747], ["Ga", 0.1667, 0.8333, 0.3747], ["Ga", 0.0, 0.0, 0.3747], ["Ga", 0.1667, 0.3333, 0.3747], ["Ga", 0.3333, 0.6667, 0.3747], ["Ga", 0.3333, 0.1667, 0.3747], ["Ga", 0.5, 0.5, 0.3747], ["Ga", 0.6667, 0.8333, 0.3747], ["Ga", 0.5, 0.0, 0.3747], ["Ga", 0.6667, 0.3333, 0.3747], ["Ga", 0.8333, 0.6667, 0.3747], ["Ga", 0.8333, 0.1667, 0.3747], ["N", 0.1667, 0.6667, 0.3611], ["N", 0.3333, 1.0, 0.3611], ["N", 0.1667, 0.1667, 0.3611], ["N", 0.3333, 0.5, 0.3611], ["N", 0.5, 0.8333, 0.3611], ["N", 0.5, 0.3333, 0.3611], ["N", 0.6667, 0.6667, 0.3611], ["N", 0.8333, 1.0, 0.3611], ["N", 0.6667, 0.1667, 0.3611], ["N", 0.8333, 0.5, 0.3611], ["N", 0.0, 0.8333, 0.3611], ["N", 1.0, 0.3333, 0.3611], ["H", 0.3333, 1.0, 0.3395], ["H", 0.1667, 0.1667, 0.3395], ["H", 0.3333, 0.5, 0.3395], ["H", 0.5, 0.8333, 0.3395], ["H", 0.6667, 0.6667, 0.3395], ["H", 0.6667, 0.1667, 0.3395], ["H", 0.8333, 0.5, 0.3395], ["H", 0.0, 0.8333, 0.3395], ["H", 1.0, 0.3333, 0.3395], ["Ga", 0.0029, 0.5024, 0.9999], ["Ga", 0.1727, 0.8406, 0.9981], ["Ga", 0.9885, 0.0001, 0.9998], ["Ga", 0.167, 0.3352, 0.9996], ["Ga", 0.3308, 0.666, 0.9979], ["Ga", 0.3363, 0.1658, 0.9991], ["Ga", 0.4919, 0.4977, 0.9988], ["Ga", 0.6624, 0.8289, 0.9991], ["Ga", 0.5053, 0.9993, 0.9991], ["Ga", 0.6625, 0.3352, 0.0012], ["Ga", 0.8342, 0.6677, 0.0086], ["Ga", 0.8344, 0.175, 0.0009], ["N", 0.1668, 0.6707, 0.0126], ["N", 0.3385, 0.0016, 0.0134], ["N", 0.1649, 0.1646, 0.0121], ["N", 0.3312, 0.5016, 0.0136], ["N", 0.4969, 0.8287, 0.0129], ["N", 0.4977, 0.3363, 0.0133], ["N", 0.6631, 0.6619, 0.0137], ["N", 0.8239, 0.0015, 0.0139], ["N", 0.6661, 0.1712, 0.0139], ["N", 0.8336, 0.4995, 0.0142], ["N", 0.0014, 0.8373, 0.0129], ["N", 0.0032, 0.3372, 0.0139], ["Ga", 0.1676, 0.6677, 0.0543], ["Ga", 0.3347, 0.0005, 0.0546], ["Ga", 0.1671, 0.167, 0.0543], ["Ga", 0.3329, 0.5006, 0.0548], ["Ga", 0.499, 0.8325, 0.0545], ["Ga", 0.4992, 0.3337, 0.055], ["Ga", 0.6637, 0.666, 0.0559], ["Ga", 0.8317, 0.0001, 0.0551], ["Ga", 0.6661, 0.1663, 0.0552], ["Ga", 0.8336, 0.4978, 0.0563], ["Ga", 0.0033, 0.8365, 0.0556], ["Ga", 0.001, 0.3337, 0.0553], ["N", 0.0, 0.5, 0.0686], ["N", 0.1667, 0.8333, 0.0686], ["N", 0.0, 0.0, 0.0686], ["N", 0.1667, 0.3333, 0.0686], ["N", 0.3333, 0.6667, 0.0686], ["N", 0.3333, 0.1667, 0.0686], ["N", 0.5, 0.5, 0.0686], ["N", 0.6667, 0.8333, 0.0686], ["N", 0.5, 0.0, 0.0686], ["N", 0.6667, 0.3333, 0.0686], ["N", 0.8333, 0.6667, 0.0686], ["N", 0.8333, 0.1667, 0.0686], ["Ga", 0.0, 0.5, 0.1101], ["Ga", 0.1667, 0.8333, 0.1101], ["Ga", 0.0, 0.0, 0.1101], ["Ga", 0.1667, 0.3333, 0.1101], ["Ga", 0.3333, 0.6667, 0.1101], ["Ga", 0.3333, 0.1667, 0.1101], ["Ga", 0.5, 0.5, 0.1101], ["Ga", 0.6667, 0.8333, 0.1101], ["Ga", 0.5, 0.0, 0.1101], ["Ga", 0.6667, 0.3333, 0.1101], ["Ga", 0.8333, 0.6667, 0.1101], ["Ga", 0.8333, 0.1667, 0.1101], ["N", 0.1667, 0.6667, 0.1237], ["N", 0.3333, 1.0, 0.1237], ["N", 0.1667, 0.1667, 0.1237], ["N", 0.3333, 0.5, 0.1237], ["N", 0.5, 0.8333, 0.1237], ["N", 0.5, 0.3333, 0.1237], ["N", 0.6667, 0.6667, 0.1237], ["N", 0.8333, 1.0, 0.1237], ["N", 0.6667, 0.1667, 0.1237], ["N", 0.8333, 0.5, 0.1237], ["N", 0.0, 0.8333, 0.1237], ["N", 1.0, 0.3333, 0.1237], ["Ga", 0.1667, 0.6667, 0.1652], ["Ga", 0.3333, 1.0, 0.1652], ["Ga", 0.1667, 0.1667, 0.1652], ["Ga", 0.3333, 0.5, 0.1652], ["Ga", 0.5, 0.8333, 0.1652], ["Ga", 0.5, 0.3333, 0.1652], ["Ga", 0.6667, 0.6667, 0.1652], ["Ga", 0.8333, 1.0, 0.1652], ["Ga", 0.6667, 0.1667, 0.1652], ["Ga", 0.8333, 0.5, 0.1652], ["Ga", 0.0, 0.8333, 0.1652], ["Ga", 1.0, 0.3333, 0.1652], ["N", 0.0, 0.5, 0.1788], ["N", 0.1667, 0.8333, 0.1788], ["N", 0.0, 0.0, 0.1788], ["N", 0.1667, 0.3333, 0.1788], ["N", 0.3333, 0.6667, 0.1788], ["N", 0.3333, 0.1667, 0.1788], ["N", 0.5, 0.5, 0.1788], ["N", 0.6667, 0.8333, 0.1788], ["N", 0.5, 0.0, 0.1788], ["N", 0.6667, 0.3333, 0.1788], ["N", 0.8333, 0.6667, 0.1788], ["N", 0.8333, 0.1667, 0.1788], ["Ga", 0.0, 0.5, 0.2203], ["Ga", 0.1667, 0.8333, 0.2203], ["Ga", 0.0, 0.0, 0.2203], ["Ga", 0.1667, 0.3333, 0.2203], ["Ga", 0.3333, 0.6667, 0.2203], ["Ga", 0.3333, 0.1667, 0.2203], ["Ga", 0.5, 0.5, 0.2203], ["Ga", 0.6667, 0.8333, 0.2203], ["Ga", 0.5, 0.0, 0.2203], ["Ga", 0.6667, 0.3333, 0.2203], ["Ga", 0.8333, 0.6667, 0.2203], ["Ga", 0.8333, 0.1667, 0.2203], ["N", 0.1667, 0.6667, 0.2339], ["N", 0.3333, 1.0, 0.2339], ["N", 0.1667, 0.1667, 0.2339], ["N", 0.3333, 0.5, 0.2339], ["N", 0.5, 0.8333, 0.2339], ["N", 0.5, 0.3333, 0.2339], ["N", 0.6667, 0.6667, 0.2339], ["N", 0.8333, 1.0, 0.2339], ["N", 0.6667, 0.1667, 0.2339], ["N", 0.8333, 0.5, 0.2339], ["N", 0.0, 0.8333, 0.2339], ["N", 1.0, 0.3333, 0.2339], ["H", 0.3333, 1.0, 0.2555], ["H", 0.1667, 0.1667, 0.2555], ["H", 0.3333, 0.5, 0.2555], ["H", 0.5, 0.8333, 0.2555], ["H", 0.6667, 0.6667, 0.2555], ["H", 0.6667, 0.1667, 0.2555], ["H", 0.8333, 0.5, 0.2555], ["H", 0.0, 0.8333, 0.2555], ["H", 1.0, 0.3333, 0.2555], ["O", 0.0028, 0.7164, 0.8686], ["O", 0.5506, 0.7237, 0.8301], ["O", 0.4699, 0.5023, 0.9593], ["La", 0.4286, 0.7337, 0.7311], ["Ta", 0.7753, 0.9005, 0.7187], ["Ta", 0.3051, 0.3542, 0.7334], ["O", 0.2448, 0.4802, 0.7503], ["O", 0.2148, 0.8694, 0.7792], ["La", 0.6791, 0.6358, 0.9308], ["La", 0.9478, 0.9457, 0.8754], ["Ta", 0.8386, 0.47, 0.6549], ["O", 0.3737, 0.728, 0.7812], ["O", 0.2067, 0.5417, 0.9074], ["O", 0.1178, 0.9982, 0.8323], ["O", 0.5432, 0.5471, 0.6346], ["O", 0.5903, 0.971, 0.8078], ["O", 0.9649, 0.127, 0.9061], ["O", 0.162, 0.851, 0.6343], ["O", 0.7982, 0.5412, 0.8291], ["La", 0.68, 0.5391, 0.729], ["La", 0.4423, 0.2217, 0.7829], ["O", 0.344, 0.8548, 0.8986], ["O", 0.164, 0.3124, 0.7052], ["La", 0.1448, 0.9237, 0.7283], ["La", 0.4413, 0.0676, 0.9297], ["La", 0.2938, 0.7765, 0.6664], ["O", 0.8945, 0.8307, 0.7251], ["O", 0.6669, 0.7964, 0.9613], ["O", 0.6653, 0.3509, 0.7597], ["O", 0.3069, 0.6385, 0.9584], ["O", 0.1758, 0.2667, 0.7953], ["O", 0.0128, 0.1516, 0.8466], ["La", 0.0656, 0.4754, 0.7177], ["La", 0.1482, 0.1268, 0.937], ["La", 0.394, 0.6996, 0.8711], ["O", 0.7819, 0.5592, 0.6837], ["O", 0.4798, 0.0291, 0.7649], ["O", 0.6872, 0.3278, 0.6353], ["La", 0.011, 0.7744, 0.8065], ["La", 0.21, 0.5069, 0.8003], ["O", 0.4768, 0.4584, 0.7626], ["O", 0.3559, 0.1675, 0.9605], ["O", 0.9512, 0.0039, 0.9624], ["O", 0.4459, 0.4193, 0.7062], ["O", 0.2676, 0.4794, 0.8499], ["Ta", 0.1861, 0.0126, 0.6548], ["O", 0.6763, 0.5149, 0.8823], ["O", 0.473, 0.5886, 0.9064], ["O", 0.7332, 0.275, 0.8071], ["La", 0.4315, 0.3747, 0.8711], ["O", 0.6745, 0.3626, 0.9607], ["O", 0.8254, 0.8308, 0.8261], ["O", 0.1423, 0.7126, 0.7168], ["O", 0.287, 0.9802, 0.6833], ["Ta", 0.8126, 0.3533, 0.9402], ["O", 0.1485, 0.3123, 0.6354], ["La", 0.34, 0.4626, 0.6623], ["O", 0.4986, 0.8995, 0.6964], ["O", 0.2621, 0.3325, 0.9076], ["O", 0.6617, 0.8726, 0.7515], ["Ta", 0.8369, 0.4388, 0.7856], ["Ta", 0.3802, 0.8927, 0.7959], ["O", 0.7038, 0.9857, 0.8609], ["O", 0.3423, 0.6468, 0.6346], ["La", 0.2686, 0.9564, 0.8618], ["O", 0.2986, 0.787, 0.8324], ["O", 0.9177, 0.3693, 0.76], ["O", 0.5465, 0.0032, 0.9612], ["Ta", 0.8464, 0.5358, 0.868], ["Ta", 0.3167, 0.4953, 0.9349], ["O", 0.8243, 0.6085, 0.7748], ["O", 0.2804, 0.18, 0.7446], ["O", 0.8487, 0.0988, 0.7223], ["O", 0.09, 0.0344, 0.6862], ["La", 0.0582, 0.3255, 0.8784], ["O", 0.8674, 0.3607, 0.6827], ["O", 0.8663, 0.3768, 0.8628], ["O", 0.852, 0.062, 0.8005], ["O", 0.006, 0.9861, 0.6346], ["O", 0.1531, 0.992, 0.8992], ["O", 0.481, 0.9709, 0.6349], ["O", 0.4225, 0.0636, 0.8209], ["O", 0.8451, 0.6349, 0.6318], ["La", 0.7348, 0.7225, 0.6586], ["O", 0.0226, 0.5535, 0.8016], ["O", 0.8465, 0.2239, 0.9621], ["O", 0.1826, 0.3471, 0.9601], ["O", 0.0057, 0.5165, 0.6352], ["La", 0.9819, 0.159, 0.6684], ["O", 0.775, 0.9371, 0.6778], ["Ta", 0.0427, 0.0932, 0.8078], ["La", 0.1342, 0.6919, 0.9278], ["La", 0.6241, 0.5839, 0.8049], ["O", 0.8826, 0.5068, 0.9121], ["O", 0.7099, 0.2066, 0.914], ["La", 0.7595, 0.0029, 0.9347], ["O", 0.4919, 0.3767, 0.824], ["O", 0.8112, 0.1344, 0.6349], ["O", 0.7671, 0.8269, 0.9059], ["O", 0.3196, 0.171, 0.6352], ["O", 0.9816, 0.5046, 0.9611], ["O", 0.6248, 0.7065, 0.7069], ["O", 0.1884, 0.8604, 0.9596], ["La", 0.6405, 0.1711, 0.8507], ["La", 0.6364, 0.0871, 0.668], ["O", 0.2865, 0.591, 0.6934], ["Ta", 0.7041, 0.9113, 0.826], ["La", 0.7244, 0.1116, 0.7642], ["O", 0.0276, 0.9662, 0.7795], ["O", 0.4636, 0.1775, 0.8789]]}, "structure_after_r2scan": {"lattice_angstrom": [[9.567, 5.524, 0.0], [-9.567, 5.524, 0.0], [0.0, 0.0, 47.159]], "sites_fractional": [["Ga", 0.0038, 0.5008, 0.5959], ["Ga", 0.1666, 0.834, 0.5951], ["Ga", 0.0014, 0.9974, 0.5954], ["Ga", 0.1634, 0.3287, 0.5966], ["Ga", 0.3336, 0.6616, 0.5968], ["Ga", 0.3331, 0.1691, 0.5953], ["Ga", 0.5064, 0.5062, 0.5967], ["Ga", 0.6673, 0.8344, 0.5867], ["Ga", 0.497, 0.9967, 0.5969], ["Ga", 0.6669, 0.3295, 0.5949], ["Ga", 0.8397, 0.6613, 0.5935], ["Ga", 0.8307, 0.1652, 0.5967], ["N", 0.1695, 0.6681, 0.5822], ["N", 0.3338, 0.0018, 0.5819], ["N", 0.1656, 0.1649, 0.5812], ["N", 0.3344, 0.4958, 0.5822], ["N", 0.498, 0.8307, 0.5812], ["N", 0.5024, 0.3362, 0.5828], ["N", 0.6734, 0.6686, 0.5808], ["N", 0.8364, 0.0013, 0.5812], ["N", 0.6632, 0.1619, 0.5818], ["N", 0.8341, 0.4934, 0.5805], ["N", 0.0006, 0.8314, 0.5808], ["N", 0.9986, 0.3318, 0.5823], ["Ga", 0.1668, 0.6668, 0.5406], ["Ga", 0.3334, 0.0005, 0.5405], ["Ga", 0.1669, 0.1672, 0.5403], ["Ga", 0.333, 0.4989, 0.5409], ["Ga", 0.497, 0.833, 0.5395], ["Ga", 0.5002, 0.3336, 0.5407], ["Ga", 0.6674, 0.6648, 0.5391], ["Ga", 0.8363, 0.0028, 0.5394], ["Ga", 0.6662, 0.1659, 0.5406], ["Ga", 0.8338, 0.4984, 0.5397], ["Ga", 0.0006, 0.8335, 0.5399], ["Ga", 0.0001, 0.3335, 0.5408], ["N", 0.0, 0.5, 0.5263], ["N", 0.1667, 0.8333, 0.5263], ["N", 0.0, 0.0, 0.5263], ["N", 0.1667, 0.3333, 0.5263], ["N", 0.3333, 0.6667, 0.5263], ["N", 0.3333, 0.1667, 0.5263], ["N", 0.5, 0.5, 0.5263], ["N", 0.6667, 0.8333, 0.5263], ["N", 0.5, 0.0, 0.5263], ["N", 0.6667, 0.3333, 0.5263], ["N", 0.8333, 0.6667, 0.5263], ["N", 0.8333, 0.1667, 0.5263], ["Ga", 0.0, 0.5, 0.4848], ["Ga", 0.1667, 0.8333, 0.4848], ["Ga", 0.0, 0.0, 0.4848], ["Ga", 0.1667, 0.3333, 0.4848], ["Ga", 0.3333, 0.6667, 0.4848], ["Ga", 0.3333, 0.1667, 0.4848], ["Ga", 0.5, 0.5, 0.4848], ["Ga", 0.6667, 0.8333, 0.4848], ["Ga", 0.5, 0.0, 0.4848], ["Ga", 0.6667, 0.3333, 0.4848], ["Ga", 0.8333, 0.6667, 0.4848], ["Ga", 0.8333, 0.1667, 0.4848], ["N", 0.1667, 0.6667, 0.4712], ["N", 0.3333, 1.0, 0.4712], ["N", 0.1667, 0.1667, 0.4712], ["N", 0.3333, 0.5, 0.4712], ["N", 0.5, 0.8333, 0.4712], ["N", 0.5, 0.3333, 0.4712], ["N", 0.6667, 0.6667, 0.4712], ["N", 0.8333, 1.0, 0.4712], ["N", 0.6667, 0.1667, 0.4712], ["N", 0.8333, 0.5, 0.4712], ["N", 0.0, 0.8333, 0.4712], ["N", 1.0, 0.3333, 0.4712], ["Ga", 0.1667, 0.6667, 0.4297], ["Ga", 0.3333, 1.0, 0.4297], ["Ga", 0.1667, 0.1667, 0.4297], ["Ga", 0.3333, 0.5, 0.4297], ["Ga", 0.5, 0.8333, 0.4297], ["Ga", 0.5, 0.3333, 0.4297], ["Ga", 0.6667, 0.6667, 0.4297], ["Ga", 0.8333, 1.0, 0.4297], ["Ga", 0.6667, 0.1667, 0.4297], ["Ga", 0.8333, 0.5, 0.4297], ["Ga", 0.0, 0.8333, 0.4297], ["Ga", 1.0, 0.3333, 0.4297], ["N", 0.0, 0.5, 0.4162], ["N", 0.1667, 0.8333, 0.4162], ["N", 0.0, 0.0, 0.4162], ["N", 0.1667, 0.3333, 0.4162], ["N", 0.3333, 0.6667, 0.4162], ["N", 0.3333, 0.1667, 0.4162], ["N", 0.5, 0.5, 0.4162], ["N", 0.6667, 0.8333, 0.4162], ["N", 0.5, 0.0, 0.4162], ["N", 0.6667, 0.3333, 0.4162], ["N", 0.8333, 0.6667, 0.4162], ["N", 0.8333, 0.1667, 0.4162], ["Ga", 0.0, 0.5, 0.3747], ["Ga", 0.1667, 0.8333, 0.3747], ["Ga", 0.0, 0.0, 0.3747], ["Ga", 0.1667, 0.3333, 0.3747], ["Ga", 0.3333, 0.6667, 0.3747], ["Ga", 0.3333, 0.1667, 0.3747], ["Ga", 0.5, 0.5, 0.3747], ["Ga", 0.6667, 0.8333, 0.3747], ["Ga", 0.5, 0.0, 0.3747], ["Ga", 0.6667, 0.3333, 0.3747], ["Ga", 0.8333, 0.6667, 0.3747], ["Ga", 0.8333, 0.1667, 0.3747], ["N", 0.1667, 0.6667, 0.3611], ["N", 0.3333, 1.0, 0.3611], ["N", 0.1667, 0.1667, 0.3611], ["N", 0.3333, 0.5, 0.3611], ["N", 0.5, 0.8333, 0.3611], ["N", 0.5, 0.3333, 0.3611], ["N", 0.6667, 0.6667, 0.3611], ["N", 0.8333, 1.0, 0.3611], ["N", 0.6667, 0.1667, 0.3611], ["N", 0.8333, 0.5, 0.3611], ["N", 0.0, 0.8333, 0.3611], ["N", 1.0, 0.3333, 0.3611], ["H", 0.3333, 1.0, 0.3395], ["H", 0.1667, 0.1667, 0.3395], ["H", 0.3333, 0.5, 0.3395], ["H", 0.5, 0.8333, 0.3395], ["H", 0.6667, 0.6667, 0.3395], ["H", 0.6667, 0.1667, 0.3395], ["H", 0.8333, 0.5, 0.3395], ["H", 0.0, 0.8333, 0.3395], ["H", 1.0, 0.3333, 0.3395], ["Ga", 0.0038, 0.5029, 0.9997], ["Ga", 0.1711, 0.8398, 0.9983], ["Ga", 0.9897, 0.0014, 0.9999], ["Ga", 0.1678, 0.335, 0.9993], ["Ga", 0.331, 0.6657, 0.9977], ["Ga", 0.3376, 0.1654, 0.9986], ["Ga", 0.4922, 0.498, 0.9984], ["Ga", 0.6632, 0.8294, 0.9989], ["Ga", 0.5056, 0.9991, 0.9985], ["Ga", 0.6632, 0.3356, 0.0006], ["Ga", 0.8342, 0.6682, 0.0083], ["Ga", 0.8351, 0.1759, 0.0006], ["N", 0.1673, 0.6706, 0.0127], ["N", 0.3389, 0.0011, 0.0132], ["N", 0.1669, 0.1654, 0.0122], ["N", 0.3318, 0.5017, 0.0136], ["N", 0.4973, 0.8289, 0.0129], ["N", 0.4987, 0.3364, 0.0131], ["N", 0.6629, 0.6619, 0.0138], ["N", 0.8245, 0.0024, 0.0139], ["N", 0.6665, 0.1718, 0.0136], ["N", 0.834, 0.4998, 0.014], ["N", 0.0009, 0.8379, 0.0133], ["N", 0.0043, 0.3379, 0.0139], ["Ga", 0.1677, 0.6676, 0.0542], ["Ga", 0.3349, 0.0005, 0.0543], ["Ga", 0.1675, 0.1672, 0.0541], ["Ga", 0.3328, 0.5006, 0.0546], ["Ga", 0.4989, 0.8325, 0.0542], ["Ga", 0.4992, 0.3338, 0.0546], ["Ga", 0.6635, 0.6659, 0.0556], ["Ga", 0.8316, 0.0004, 0.0549], ["Ga", 0.6661, 0.1664, 0.0548], ["Ga", 0.8336, 0.4978, 0.0559], ["Ga", 0.0031, 0.8365, 0.0555], ["Ga", 0.0012, 0.3338, 0.055], ["N", 0.0, 0.5, 0.0686], ["N", 0.1667, 0.8333, 0.0686], ["N", 0.0, 0.0, 0.0686], ["N", 0.1667, 0.3333, 0.0686], ["N", 0.3333, 0.6667, 0.0686], ["N", 0.3333, 0.1667, 0.0686], ["N", 0.5, 0.5, 0.0686], ["N", 0.6667, 0.8333, 0.0686], ["N", 0.5, 0.0, 0.0686], ["N", 0.6667, 0.3333, 0.0686], ["N", 0.8333, 0.6667, 0.0686], ["N", 0.8333, 0.1667, 0.0686], ["Ga", 0.0, 0.5, 0.1101], ["Ga", 0.1667, 0.8333, 0.1101], ["Ga", 0.0, 0.0, 0.1101], ["Ga", 0.1667, 0.3333, 0.1101], ["Ga", 0.3333, 0.6667, 0.1101], ["Ga", 0.3333, 0.1667, 0.1101], ["Ga", 0.5, 0.5, 0.1101], ["Ga", 0.6667, 0.8333, 0.1101], ["Ga", 0.5, 0.0, 0.1101], ["Ga", 0.6667, 0.3333, 0.1101], ["Ga", 0.8333, 0.6667, 0.1101], ["Ga", 0.8333, 0.1667, 0.1101], ["N", 0.1667, 0.6667, 0.1237], ["N", 0.3333, 1.0, 0.1237], ["N", 0.1667, 0.1667, 0.1237], ["N", 0.3333, 0.5, 0.1237], ["N", 0.5, 0.8333, 0.1237], ["N", 0.5, 0.3333, 0.1237], ["N", 0.6667, 0.6667, 0.1237], ["N", 0.8333, 1.0, 0.1237], ["N", 0.6667, 0.1667, 0.1237], ["N", 0.8333, 0.5, 0.1237], ["N", 0.0, 0.8333, 0.1237], ["N", 1.0, 0.3333, 0.1237], ["Ga", 0.1667, 0.6667, 0.1652], ["Ga", 0.3333, 1.0, 0.1652], ["Ga", 0.1667, 0.1667, 0.1652], ["Ga", 0.3333, 0.5, 0.1652], ["Ga", 0.5, 0.8333, 0.1652], ["Ga", 0.5, 0.3333, 0.1652], ["Ga", 0.6667, 0.6667, 0.1652], ["Ga", 0.8333, 1.0, 0.1652], ["Ga", 0.6667, 0.1667, 0.1652], ["Ga", 0.8333, 0.5, 0.1652], ["Ga", 0.0, 0.8333, 0.1652], ["Ga", 1.0, 0.3333, 0.1652], ["N", 0.0, 0.5, 0.1788], ["N", 0.1667, 0.8333, 0.1788], ["N", 0.0, 0.0, 0.1788], ["N", 0.1667, 0.3333, 0.1788], ["N", 0.3333, 0.6667, 0.1788], ["N", 0.3333, 0.1667, 0.1788], ["N", 0.5, 0.5, 0.1788], ["N", 0.6667, 0.8333, 0.1788], ["N", 0.5, 0.0, 0.1788], ["N", 0.6667, 0.3333, 0.1788], ["N", 0.8333, 0.6667, 0.1788], ["N", 0.8333, 0.1667, 0.1788], ["Ga", 0.0, 0.5, 0.2203], ["Ga", 0.1667, 0.8333, 0.2203], ["Ga", 0.0, 0.0, 0.2203], ["Ga", 0.1667, 0.3333, 0.2203], ["Ga", 0.3333, 0.6667, 0.2203], ["Ga", 0.3333, 0.1667, 0.2203], ["Ga", 0.5, 0.5, 0.2203], ["Ga", 0.6667, 0.8333, 0.2203], ["Ga", 0.5, 0.0, 0.2203], ["Ga", 0.6667, 0.3333, 0.2203], ["Ga", 0.8333, 0.6667, 0.2203], ["Ga", 0.8333, 0.1667, 0.2203], ["N", 0.1667, 0.6667, 0.2339], ["N", 0.3333, 1.0, 0.2339], ["N", 0.1667, 0.1667, 0.2339], ["N", 0.3333, 0.5, 0.2339], ["N", 0.5, 0.8333, 0.2339], ["N", 0.5, 0.3333, 0.2339], ["N", 0.6667, 0.6667, 0.2339], ["N", 0.8333, 1.0, 0.2339], ["N", 0.6667, 0.1667, 0.2339], ["N", 0.8333, 0.5, 0.2339], ["N", 0.0, 0.8333, 0.2339], ["N", 1.0, 0.3333, 0.2339], ["H", 0.3333, 1.0, 0.2555], ["H", 0.1667, 0.1667, 0.2555], ["H", 0.3333, 0.5, 0.2555], ["H", 0.5, 0.8333, 0.2555], ["H", 0.6667, 0.6667, 0.2555], ["H", 0.6667, 0.1667, 0.2555], ["H", 0.8333, 0.5, 0.2555], ["H", 0.0, 0.8333, 0.2555], ["H", 1.0, 0.3333, 0.2555], ["O", 0.0008, 0.7146, 0.8658], ["O", 0.546, 0.715, 0.8287], ["O", 0.4702, 0.5011, 0.9593], ["La", 0.4325, 0.7245, 0.7317], ["Ta", 0.7755, 0.9031, 0.718], ["Ta", 0.2965, 0.3601, 0.7323], ["O", 0.2086, 0.4635, 0.7505], ["O", 0.2202, 0.8802, 0.7793], ["La", 0.6769, 0.6321, 0.9303], ["La", 0.9474, 0.9407, 0.875], ["Ta", 0.8328, 0.4649, 0.655], ["O", 0.3709, 0.7301, 0.7801], ["O", 0.2032, 0.5386, 0.908], ["O", 0.1247, 0.0026, 0.8317], ["O", 0.5441, 0.5576, 0.6342], ["O", 0.5896, 0.9671, 0.8082], ["O", 0.9678, 0.123, 0.9061], ["O", 0.1604, 0.8526, 0.6344], ["O", 0.7941, 0.5276, 0.8278], ["La", 0.6706, 0.5414, 0.7288], ["La", 0.4015, 0.2078, 0.7869], ["O", 0.3492, 0.856, 0.8984], ["O", 0.1602, 0.3201, 0.7027], ["La", 0.1371, 0.9233, 0.7282], ["La", 0.4531, 0.0749, 0.9281], ["La", 0.2906, 0.7797, 0.6681], ["O", 0.8889, 0.8257, 0.7234], ["O", 0.6713, 0.7972, 0.9615], ["O", 0.624, 0.382, 0.7731], ["O", 0.3071, 0.6383, 0.9586], ["O", 0.1757, 0.2602, 0.7955], ["O", 0.0028, 0.1442, 0.8463], ["La", 0.0546, 0.4791, 0.7177], ["La", 0.1501, 0.1225, 0.9365], ["La", 0.394, 0.6978, 0.8708], ["O", 0.7761, 0.5509, 0.6841], ["O", 0.4847, 0.0355, 0.7656], ["O", 0.6807, 0.3261, 0.6349], ["La", 0.0146, 0.7706, 0.8063], ["La", 0.2199, 0.5104, 0.8005], ["O", 0.4596, 0.4976, 0.7585], ["O", 0.3591, 0.1651, 0.9602], ["O", 0.9548, 0.0091, 0.9627], ["O", 0.44, 0.4167, 0.7052], ["O", 0.261, 0.4784, 0.8506], ["Ta", 0.1836, 0.0142, 0.6549], ["O", 0.6769, 0.516, 0.8814], ["O", 0.4711, 0.588, 0.9066], ["O", 0.7513, 0.2689, 0.8052], ["La", 0.432, 0.3734, 0.8713], ["O", 0.6774, 0.364, 0.9602], ["O", 0.8284, 0.8287, 0.8266], ["O", 0.1274, 0.7142, 0.7137], ["O", 0.2877, 0.9877, 0.6832], ["Ta", 0.8177, 0.3567, 0.9399], ["O", 0.149, 0.3143, 0.6351], ["La", 0.3389, 0.4682, 0.6624], ["O", 0.4978, 0.9002, 0.6975], ["O", 0.2626, 0.3311, 0.9079], ["O", 0.6626, 0.8711, 0.7509], ["Ta", 0.8259, 0.4405, 0.785], ["Ta", 0.3852, 0.8969, 0.7955], ["O", 0.694, 0.972, 0.8614], ["O", 0.3345, 0.6494, 0.6347], ["La", 0.2714, 0.9557, 0.8616], ["O", 0.2965, 0.7865, 0.8318], ["O", 0.853, 0.3708, 0.7509], ["O", 0.5466, 0.0022, 0.9609], ["Ta", 0.8454, 0.5335, 0.8672], ["Ta", 0.3145, 0.4936, 0.9348], ["O", 0.834, 0.6226, 0.7739], ["O", 0.2737, 0.1884, 0.7437], ["O", 0.8548, 0.1, 0.7226], ["O", 0.0822, 0.0308, 0.6859], ["La", 0.0568, 0.3227, 0.8781], ["O", 0.8601, 0.349, 0.6812], ["O", 0.8688, 0.3762, 0.8627], ["O", 0.8468, 0.0508, 0.8], ["O", 0.0027, 0.9853, 0.6342], ["O", 0.1524, 0.9833, 0.8996], ["O", 0.4803, 0.973, 0.635], ["O", 0.4265, 0.066, 0.8216], ["O", 0.841, 0.6307, 0.6317], ["La", 0.7392, 0.7252, 0.6593], ["O", 0.0203, 0.542, 0.7963], ["O", 0.8475, 0.2251, 0.9623], ["O", 0.1832, 0.3448, 0.9602], ["O", 0.0004, 0.5135, 0.6351], ["La", 0.9801, 0.1624, 0.6685], ["O", 0.7685, 0.9395, 0.6773], ["Ta", 0.0384, 0.0871, 0.8077], ["La", 0.1375, 0.6967, 0.9272], ["La", 0.6204, 0.5745, 0.8023], ["O", 0.8844, 0.5106, 0.9117], ["O", 0.7162, 0.2079, 0.914], ["La", 0.7642, 0.0036, 0.9344], ["O", 0.467, 0.3766, 0.824], ["O", 0.809, 0.1356, 0.6344], ["O", 0.7727, 0.8256, 0.9067], ["O", 0.316, 0.1723, 0.6349], ["O", 0.9846, 0.5067, 0.961], ["O", 0.6236, 0.7055, 0.7058], ["O", 0.1743, 0.8546, 0.9601], ["La", 0.6474, 0.1679, 0.8485], ["La", 0.634, 0.0857, 0.6689], ["O", 0.2866, 0.5958, 0.6942], ["Ta", 0.7005, 0.9014, 0.8263], ["La", 0.7244, 0.1088, 0.7648], ["O", 0.0303, 0.9653, 0.7788], ["O", 0.4691, 0.1771, 0.8784]]}, "definitions": "The barrier for holes is the channel's valence edge less the insulator's, and that for electrons is the insulator's conduction edge less the channel's. By our own rule, the glass's valence edge passes over one filled level for every 20 anions, which in oxides usually puts it 0.2 to 0.7 eV under the highest, and with nitrogen can put it further. Its conduction edge passes over up to as many empty levels that are spread over fewer than ten atoms.", "run_times": ["r²SCAN and HSE06 on the channel's crystal (4 atoms): 11 s on 16 vCPUs (Intel Xeon).", "melt, quench and vibrations of the glass with PET-MAD, 6 runs (95 atoms): 2,157 to 3,503 s each on 4 vCPUs (AMD EPYC).", "r²SCAN relaxation of the glass in the DFT code, 6 runs (95 atoms): 153 to 1,189 s each on 16 vCPUs (AMD EPYC, Intel Xeon).", "levels of the glass in the DFT code, once with HSE06 and twice with dielectric-dependent PBE0, 6 runs (95 atoms): 379 to 467 s each on 16 vCPUs (AMD EPYC, Intel Xeon).", "melt and quench of the insulator on the channel with PET-MAD, 10 runs (278 atoms): 1,157 to 1,548 s each on 16 vCPUs (AMD EPYC).", "r²SCAN relaxation of the stack in the DFT code, 10 runs (368 atoms): 582 to 1,525 s each on 16 vCPUs (Intel Xeon)."]}